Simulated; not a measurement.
{"formula": "BaCa6V4O17", "space_group": "R-3m", "property": "dielectric response", "method": {"name": "r²SCAN perturbation theory, at 0 K", "program": "dft", "known_error": "In our tests against measurements, in r²SCAN, electronic permittivities under 5, in transition metals' compounds, were typically 10% off (4 crystals), and static ones under 20 were 4% off (85, mostly measured at room temperature)."}, "notes": ["The indices and the reflectance, at normal incidence, hold well below the gap and above the vibrations, and the polarisability is by Clausius and Mossotti's relation. A single permittivity is a mean over directions, and the single index and the reflectance follow from the mean electronic permittivity. The principal indices are listed lowest first, and the birefringence is their spread.", "Tensors have x along a and y in the plane of a and b, and a Born tensor is that of the atom at its site's listed position, with a row for each direction of the field. An element's sites are numbered in the structure's order.", "The listed frequencies are harmonic, at Γ and transverse, with each degenerate set given once. Stability away from Γ wasn't calculated.", "The remaining notes are on the crystal's structure and ground state.", "In our tests on thirteen oxides of pentavalent V, the gap in r²SCAN was from 13% narrower than the measured one to 30% wider, and more often wider."], "values": {"static_permittivity": 18.2, "electronic_permittivity": 3.59, "ionic_permittivity": 14.6, "refractive_index": 1.89, "principal_refractive_indices": [1.879, 1.901, 1.901], "birefringence": 0.022, "reflectance_below_the_gap": 0.095, "electronic_polarisability_Å3_per_formula_unit": 43.8, "static_permittivity_tensor": [[16.9, 0, 0], [0, 16.9, 0], [0, 0, 20.9]], "electronic_permittivity_tensor": [[3.61, 0, 0], [0, 3.61, 0], [0, 0, 3.53]], "born_charges_e": [{"site": "Ba", "mean": 3.04, "tensor": [[3.3, 0, 0], [0, 3.3, 0], [0, 0, 2.53]]}, {"site": "Ca", "mean": 2.56, "tensor": [[2.62, -0.05, -0.13], [-0.05, 2.56, 0.07], [0.17, -0.1, 2.5]]}, {"site": "V1", "mean": 3.33, "tensor": [[3.45, 0, 0], [0, 3.45, 0], [0, 0, 3.11]]}, {"site": "V2", "mean": 3.4, "tensor": [[3.13, 0, 0], [0, 3.13, 0], [0, 0, 3.94]]}, {"site": "O1", "mean": -2.54, "tensor": [[-2.6, 0, 0], [0, -2.6, 0], [0, 0, -2.42]]}, {"site": "O2", "mean": -1.67, "tensor": [[-1.04, 0, 0], [0, -1.04, 0], [0, 0, -2.94]]}, {"site": "O3", "mean": -2.13, "tensor": [[-1.28, 0, 0], [0, -1.28, 0], [0, 0, -3.84]]}, {"site": "O4", "mean": -1.76, "tensor": [[-2.39, 0.8, -0.55], [0.8, -1.46, 0.32], [-0.45, 0.26, -1.43]]}, {"site": "O5", "mean": -1.86, "tensor": [[-2.71, 0.89, 0.59], [0.89, -1.69, -0.34], [0.59, -0.34, -1.18]]}], "infrared_active_frequencies_cm-1": [45, 69, 84, 123, 138, 144, 191, 216, 241, 258, 286, 299, 307, 355, 368, 375, 397, 400, 420, 775, 828, 856, 875, 884, 919], "permittivity_that_each_adds": [3.71, 2.4, 0.09, 1.31, 2.2, 1.77, 0.67, 0.02, 0.23, 0.01, 0.59, 0.31, 0.14, 0.02, 0.02, 0.03, 0.03, 0.02, 0.26, 0.27, 0.33, 0.02, 0.0, 0.16, 0.01], "other_optical_frequencies_cm-1": [58, 66, 90, 114, 120, 122, 148, 153, 162, 183, 203, 225, 240, 289, 290, 304, 305, 345, 371, 383, 396, 433, 441, 783, 828, 837, 864, 879, 905], "highest_polar_longitudinal_frequency_cm-1": 947}, "structure": {"cell": {"a": 7.245, "c": 26.159}, "sites": [["Ba", "3a", 0, 0, 0], ["Ca", "18h", 0.1528, 0.8472, 0.4373], ["V", "6c", 0, 0, 0.1353], ["V", "6c", 0, 0, 0.3173], ["O", "3b", 0, 0, 0.5], ["O", "6c", 0, 0, 0.2009], ["O", "6c", 0, 0, 0.3842], ["O", "18h", 0.1256, 0.8744, 0.7074], ["O", "18h", 0.1287, 0.8713, 0.1159]], "relaxed_in": "r²SCAN", "starting_structure": "a guess, made by putting other elements into another crystal's structure, and relaxing or resizing it with learned potentials"}, "ground_state": {"method": "r²SCAN", "program": "dft", "energy_above_hull_meV_per_atom": 0, "magnetic_order": "none"}, "notes_on_the_results": {"notes": ["Of the 14.6 that the ions add to the mean permittivity, 3.71 comes from the vibration at 45 cm⁻¹ (kinetic energy 57% O, 26% Ba and 13% Ca), 2.40 from that at 69 cm⁻¹ (78% Ba and 17% O) and 2.20 from that at 138 cm⁻¹ (53% Ca, 26% O and 15% V). The polar vibrations' mean frequency, weighted by what each adds and taken over inverse squares, is 74 cm⁻¹.", "The lowest optical vibration's kinetic energy is 57% O, 26% Ba and 13% Ca, and the highest one's 85% O and 15% V.", "The structure's symmetry forbids piezoelectricity."]}, "run_times": {"this_property": ["r²SCAN DFPT Γ-point phonons, permittivity and Born charges with their ground state (28 atoms, 49 k-points, further k-points of its own for the field's response): 70 s on 16 vCPUs (AMD EPYC)."]}}